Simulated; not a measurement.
{"material": "amorphous Ge₃₇Sb₁₉Se₄₄", "nominal_atomic_percent": {"Ge": 37.0, "Sb": 19.0, "Se": 44.0}, "how_its_cells_were_made": "A learned potential (a NEP) cooled 6 melts of about 100 atoms (starting temperature 1200 K) at 0.7 K/ps, under 0.3 GPa, and another, PET-MAD, annealed them. VASP, in r²SCAN+rVV10 without spin, then relaxed each glass's atoms and volume at 0 K. The melts were cooled under a load, which was chosen to bring six trial glasses near their measured densities. So fast a quench leaves more disorder than a real glass has, and the composition may really crystallise or unmix.", "cell": "Number 4 of 6. One cell's values scatter about the glass's.", "atoms_in_the_cell": {"Ge": 38, "Sb": 20, "Se": 45}, "structure": {"method": "A learned potential's quench, last relaxed in r²SCAN+rVV10 by our DFT code.", "cubic_cell_side_angstrom": 14.154, "positions_angstrom": {"Ge": [[11.31, 13.44, 5.82], [12.01, 11.97, 7.66], [6.26, 12.19, 6.36], [2.13, 5.62, 12.77], [2.29, 8.82, 6.08], [5.96, 4.68, 3.52], [2.83, 0.5, 9.92], [6.82, 5.82, 10.53], [11.37, 10.54, 2.84], [6.05, 10.91, 13.68], [2.2, 12.11, 12.94], [12.95, 9.78, 4.77], [10.53, 6.2, 8.36], [10.74, 6.82, 4.21], [8.5, 7.29, 3.29], [12.2, 0.14, 13.27], [10.41, 8.35, 9.58], [9.83, 1.89, 0.86], [0.95, 5.84, 4.62], [4.31, 13.55, 1.29], [12.38, 13.95, 2.72], [13.54, 6.08, 10.38], [8.3, 7.8, 10.75], [14.05, 7.83, 3.57], [14.11, 9.76, 10.28], [1.69, 13.06, 6.85], [8.56, 13.0, 9.41], [0.39, 3.88, 9.3], [3.86, 11.55, 6.48], [10.19, 3.63, 13.22], [2.97, 3.54, 11.72], [0.93, 11.48, 2.59], [12.3, 5.09, 7.07], [13.59, 8.9, 0.21], [7.01, 7.11, 0.01], [3.37, 2.59, 3.3], [3.9, 4.09, 9.48], [5.17, 0.46, 11.23]], "Sb": [[6.74, 8.25, 7.24], [12.99, 13.77, 9.48], [0.54, 1.08, 14.13], [8.26, 10.4, 5.95], [3.54, 14.12, 3.82], [3.15, 7.89, 11.62], [0.79, 3.19, 3.98], [2.24, 3.65, 7.4], [8.29, 3.36, 4.02], [4.94, 8.73, 0.68], [7.07, 1.8, 6.16], [9.74, 10.77, 8.41], [6.15, 7.26, 4.55], [3.71, 1.48, 13.41], [13.62, 3.47, 1.38], [4.69, 3.62, 1.08], [8.43, 10.83, 12.45], [9.94, 1.45, 6.58], [6.08, 9.89, 3.12], [8.24, 3.63, 9.9]], "Se": [[6.99, 9.8, 10.48], [0.22, 6.22, 6.91], [11.54, 4.66, 4.87], [11.55, 2.27, 2.61], [11.2, 8.44, 5.87], [5.64, 2.47, 9.45], [12.68, 2.94, 8.02], [8.17, 5.66, 1.54], [8.06, 2.74, 12.3], [7.77, 1.71, 2.1], [8.13, 13.33, 11.69], [10.08, 0.69, 9.1], [6.4, 13.29, 8.47], [11.93, 2.2, 12.12], [4.61, 3.44, 5.18], [1.33, 8.53, 1.82], [13.08, 11.32, 1.01], [4.11, 9.48, 7.75], [1.23, 9.7, 12.57], [1.37, 7.64, 9.69], [12.02, 8.72, 11.27], [13.92, 5.81, 12.77], [1.06, 14.13, 2.34], [4.52, 11.85, 12.04], [1.44, 12.66, 9.45], [13.82, 10.51, 6.98], [6.5, 12.42, 1.35], [3.13, 6.67, 5.22], [6.39, 13.95, 4.62], [8.64, 9.4, 2.18], [3.11, 1.07, 7.54], [5.74, 5.7, 12.68], [8.55, 5.97, 7.11], [8.99, 7.8, 13.03], [1.08, 2.11, 10.88], [12.36, 12.47, 11.61], [10.23, 12.65, 3.82], [10.21, 13.72, 0.33], [13.37, 0.07, 5.03], [3.39, 10.4, 4.39], [4.79, 6.34, 9.29], [2.97, 11.42, 1.04], [2.67, 5.31, 0.95], [12.11, 7.22, 2.27], [10.43, 5.15, 10.5]]}}, "density": {"method": "The volume that VASP's r²SCAN+rVV10 gave after the learned potential's quench.", "known_error": "It was about 4% under the measured density in 32 chalcogenide glasses and films.", "g_per_cm3": 5.12}, "thermal_conductivity": {"method": "Calculated by the harmonic theory of Allen and Feldman, in r²SCAN+rVV10 without spin, by our plane-wave PAW DFT code. That relaxed the cell's atoms again at its volume, to 0.003 eV/Å, and found its force constants by perturbation theory, at 300 eV and Γ. They were interpolated to 4×4×4 wavevectors, with the long-ranged forces of the Born charges. A mode's diffusivity sums its couplings to the others by the heat flux, and we gave that sum's delta function a Gaussian's standard deviation of 0.37 meV, which is four spacings of the lower half of the modes. The modes have Bose–Einstein statistics, and the structure is frozen at every temperature. Anharmonicity, the long free paths of sound waves, any electrons' heat and a film's interfaces are left out.", "known_error": "It usually reads low, and it failed its check on changes. For about 35 chalcogenide glasses and films at room temperature, it gave a median of about 0.75 of the measured value, and 0.6 to 1.15 for eight in ten. Most bulk selenides read about 0.7, as did Ge₂Sb₂Te₅, the best-measured film, while one laboratory's films and two Te-rich glasses mostly read high. It followed the changes among bulk Ge–Ga–Se glasses, but among like tellurides it did worse than assuming none. Other temperatures are unchecked, and many such glasses soften or crystallise below 600 K.", "at_300_k_w_per_m_k": 0.183, "along_x_y_and_z_at_300_k_w_per_m_k": [0.192, 0.177, 0.181], "by_temperature_w_per_m_k": {"100 K": 0.166, "150 K": 0.176, "200 K": 0.18, "250 K": 0.182, "300 K": 0.183, "400 K": 0.184, "500 K": 0.185, "600 K": 0.185}}, "dielectric_response": {"method": "Perturbation theory in r²SCAN+rVV10 by our DFT code, on one shifted k-point, with the ions' part from the harmonic modes at Γ. One soft mode can dominate that part in a cell.", "known_error": "These weren't checked against measurements, and defect levels in a quenched cell's gap can inflate them. In 99 chalcogenide cells the electronic constant was a median 6% above that of a method in VASP, and the static one 9%. In this cell, the program warned that the k-points may be too few for this response.", "electronic_dielectric_constant": 15.8, "static_dielectric_constant": 32.4, "mean_born_charges_e": {"Ge": 1.87, "Sb": 1.38, "Se": -2.19}}, "run_times": ["r²SCAN+rVV10 relaxation, perturbation theory with a field and Allen–Feldman sums in our DFT code (103 atoms): 1,251 s on 16 vCPUs (AMD EPYC)."]}